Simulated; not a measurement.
{"formula": "InSb", "space_group": "F-43m", "property": "relaxed structure and ground state", "method": {"name": "RPBE", "program": "dft", "in_general": "The crystal is relaxed with density functional theory in a plane-wave PAW code, using RPBE, a GGA functional, with spin. DFT starts from a learned potential's guess (PET-MAD or PET-OMat) where that lies near the starting structure, and from the starting structure too where the guess goes far. A few collinear magnetic orders are tried wherever a moment survives, and the relaxation keeps the starting symmetry unless such an order lowers it. All this is at 0 K, for perfectly ordered crystals, without zero-point energy, spin–orbit coupling, a Hubbard U or long-range dispersion forces."}, "structure": {"cell": {"a": 6.717}, "sites": [["In", "4a", 0, 0, 0], ["Sb", "4c", 0.25, 0.25, 0.25]], "relaxed_in": "RPBE", "starting_structure": "a measured one from the Crystallography Open Database", "before_relaxation": {"space_group": "F-43m", "cell": {"a": 6.487}, "sites": [["In", "4a", 0, 0, 0], ["Sb", "4c", 0.25, 0.25, 0.25]]}}, "values": {"volume_Å3_per_atom": 37.88, "density_g_per_cm3": 5.19, "formation_energy_eV_per_atom": -0.16, "band_gap_eV": 0.0, "magnetic_order": "none"}, "measured": ["Measured at an unlisted temperature: a = 6.478 Å (Wyckoff, Crystal Structures, volume 1, 1963; COD 9008853). The relaxed volume is 11.5% larger.", "The calculation began from the structure of COD 1538815 (Kolm et al., Physical Review 108, 965, 1957)."], "notes_on_the_results": {"notes": ["Relaxed InSb: space group F-43m, 2 atoms in the primitive cell, 37.88 Å³ per atom, 5.19 g/cm³", "Neighbours: In has 4 Sb at 2.91 Å [tetrahedron]. Sb has 4 In at 2.91 Å [tetrahedron].", "Formation energy: −0.160 eV per atom, from tetragonal In (space group I4/mmm) and rhombohedral Sb (space group R-3m).", "Magnetism: no moments survive from a start with parallel spins.", "Band gap (RPBE): none, or under 0.05 eV, as the valence and conduction bands touch or nearly do. The density of states at the Fermi level, averaged over about 0.1 eV, is under 0.02 per eV per atom."]}, "run_times": {"this_calculation": ["RPBE single point, 3 runs (2 atoms): from 1 s (9×9×9 k-mesh, light settings) to 2 s (9×9×9 k-mesh, spin-polarised, light settings) on 4 vCPUs (Intel Xeon), summing to 5 s.", "RPBE relaxation, 3 runs (2 atoms): from 9 s (11×11×11 k-mesh, 3 steps) to 14 s (11×11×11 k-mesh, 5 steps) on 4 vCPUs (Intel Xeon), summing to 36 s.", "RPBE single point with band energies, 3 runs (2 atoms, 9×9×9 k-mesh): from 1 s (bands at 2 k-points) to 6 s (bands at 332 k-points) on 4 vCPUs (Intel Xeon), summing to 10 s.", "Together these used 3.4 vCPU-minutes."]}}